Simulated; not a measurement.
{"formula": "MnPt4CuGa2", "space_group": "P4/mmm", "property": "relaxed structure and formation energy", "method": {"name": "r²SCAN", "program": "our DFT code", "known_error": "On magnetic metals in our tests, it missed measured formation enthalpies by 0.08 eV per atom and volumes by 2% on average. Its competing phases and elements may have used any of our builds. Put on one zero, their energies agreed within 0.13 meV per atom in nine of ten, but about one magnetic run in fifty ended in another state."}, "notes": ["A learned potential took the relaxation's first steps, and DFT finished it. No distortion of lower symmetry was looked for, except any that an order of spins or orbitals brings, so the crystal may be unstable against one.", "The values with spin–orbit coupling rest on a further run, with no atom moved and the spins started along c. All the others leave it out. In our tests on six compounds, our DFT code and VASP differed by 0.01 eV per atom on average in the coupling's effect on the formation energy.", "The hull is built from a list of measured and predicted phases of these elements, in the same method. Most of those were relaxed by a learned potential and then loosely by DFT, which in a few left the potential's cell as it was.", "In our tests the cohesive energies of 22 transition metals missed by 0.4 eV per atom on average, and a compound carries its elements' errors in proportion.", "The states at the Fermi level are averaged over about 0.1 eV.", "A label such as Ga1 counts that element's sites, in the structure's order.", "Our list of phases has no other structure of this formula, so none was compared.", "r²SCAN can give a metal moments that are too large, or that the real one lacks, and can choose the wrong order."], "caution": "Some of these results are doubtful; see the notes after them.", "values": {"formation_energy_eV_per_atom": -0.574, "energy_above_hull_meV_per_atom": 53, "cohesive_energy_eV_per_atom": 5.01, "band_gap_eV": 0.0, "states_at_fermi_level_per_eV_per_atom": 0.31, "unenhanced_sommerfeld_coefficient_mJ_per_K2_per_mol_of_atoms": 0.72, "density_g_per_cm3": 15.0, "volume_Å3_per_atom": 14.37, "magnetic_order": "antiferromagnetic", "kind_of_order_is_decided_in_this_method": true, "net_moment_μB_per_formula_unit": 0.0, "formation_energy_with_spin_orbit_eV_per_atom": -0.542, "band_gap_with_spin_orbit_eV": 0.0, "states_at_fermi_level_with_spin_orbit_per_eV_per_atom": 0.31, "dimensions_of_bonding": 3, "is_polar": false, "nearest_neighbours_Å": {"Mn–Pt": 2.66, "Pt–Cu": 2.66, "Pt–Ga": 2.66}, "neighbours": {"Mn": "8 Pt at 2.66 Å and 2 Ga at 2.83 Å", "Pt": "2 Cu at 2.66 Å, 4 Ga at 2.66 Å, 2 Mn at 2.66 Å and 2 Pt at 2.81 and 2.84 Å", "Cu": "8 Pt at 2.66 Å and 2 Ga at 2.83 Å", "Ga1": "8 Pt at 2.66 Å and 2 Mn at 2.83 Å", "Ga2": "8 Pt at 2.66 Å and 2 Cu at 2.83 Å"}, "lowest_mixture_of_other_formulas": [{"formula": "Pt2CuGa", "space_group": "I4/mmm", "share_of_atoms": 0.5, "formation_energy_eV_per_atom": -0.521, "structure_is_from": "OQMD"}, {"formula": "PtGa", "space_group": "P6_3/mmc", "share_of_atoms": 0.25, "formation_energy_eV_per_atom": -0.708, "structure_is_from": "Alexandria"}, {"formula": "MnPt", "space_group": "P4/mmm", "share_of_atoms": 0.25, "formation_energy_eV_per_atom": -0.76, "structure_is_from": "the Materials Project"}], "energy_above_that_mixture_meV_per_atom": 53}, "structure": {"cell": {"a": 4.509, "c": 5.653}, "sites": [["Mn", "1a", 0, 0, 0], ["Pt", "4i", 0, 0.5, 0.2513], ["Cu", "1d", 0.5, 0.5, 0.5], ["Ga", "1b", 0, 0, 0.5], ["Ga", "1c", 0.5, 0.5, 0]], "relaxed_in": "r²SCAN", "before_relaxation": {"source": "a calculated one from the Open Quantum Materials Database", "space_group": "P4/mmm", "cell": {"a": 4.536, "c": 5.71}, "sites": [["Mn", "1a", 0, 0, 0], ["Pt", "4i", 0, 0.5, 0.2513], ["Cu", "1d", 0.5, 0.5, 0.5], ["Ga", "1b", 0, 0, 0.5], ["Ga", "1c", 0.5, 0.5, 0]]}}, "notes_on_the_results": {"notes": ["In a separate calculation of its elastic constants at 0 K, a strain lowered the structure's energy, so it came out mechanically unstable. These values are for it undistorted.", "The formation energy is relative to antiferromagnetic δ-Mn (lower in r²SCAN than its usual form), fcc Pt, fcc Cu and α-Ga."]}, "run_times": {"relaxation_and_ground_state": ["The learned potential PET-OMat, first guess at the structure, which DFT may not use (8 atoms): 11 s on 4 vCPUs (AMD EPYC).", "Our DFT code, r²SCAN single point, 9 runs (spin-polarised): from 10 s (8 atoms, 72 k-points) to 36 s (16 atoms, 196 k-points, light settings) on 4 vCPUs (AMD EPYC), summing to 3.4 min.", "Our DFT code, r²SCAN single point, 5 runs (spin-polarised): from 16 s (16 atoms, 216 k-points, light settings) to 51 s (32 atoms, 256 k-points) on 16 vCPUs (AMD EPYC), summing to 2.3 min.", "Our DFT code, r²SCAN relaxation, 4 runs (spin-polarised): from 12 s (8 atoms, 320 k-points, 5 steps) to 53 s (32 atoms, 100 k-points, 5 steps) on 16 vCPUs (AMD EPYC), summing to 1.8 min.", "Our DFT code, r²SCAN single point with band energies (16 atoms, 8×8×8 k-mesh, bands at 112 k-points, spin-polarised): 48 s on 16 vCPUs (AMD EPYC).", "Our DFT code, r²SCAN single point with density of states (16 atoms, 75 k-points, 600-point k-mesh for the density of states, spin-polarised): 21 s on 16 vCPUs (AMD EPYC).", "Our DFT code, r²SCAN+SOC single point with density of states (16 atoms, 75 k-points, 600-point k-mesh for the density of states): 44 s on 16 vCPUs (AMD EPYC).", "Together these used 1.8 vCPU-hours."]}}